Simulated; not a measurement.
{"formula": "Sr6YAl(BO3)6", "space_group": "R-3", "property": "lattice thermal conductivity", "of": {"temperature_K": 300}, "method": {"name": "the phonons' Boltzmann equation with three-phonon, four-phonon and isotope scattering, and wave-like tunnelling between branches, on forces from r²SCAN", "program": "The DFT code, phono3py 4.13 and FourPhonon 1.3, with our own scripts for the force constants", "known_error": "In our test of r²SCAN near 300 K on 44 crystals that are bonded in three dimensions, it lay typically 13% above single crystals' measured values and 50% above polycrystals', and one in ten was off by a factor of 2."}, "notes": ["The crystal is taken as perfectly ordered, and any mixing of its elements on one kind of site, as in a solid solution, would usually lower the conductivity, and greatly if their masses differ widely.", "The conductivity is a mean over directions, for the perfect lattice as it is at 0 K, whether or not that survives to this temperature.", "The force constants were fitted to the forces in 48 randomly displaced supercells, with Born charges found by perturbation theory with r²SCAN.", "The strongest bonds set the cubic forces' share, which says little of a loosely held atom.", "The carriers' medians are weighted by the heat that each mode carries, and that of the free path needn't be the product of the other two. These medians follow whichever modes still carry the heat, so more scattering can raise them.", "Branches are counted from the lowest at each wavevector.", "The phonons' mesh has 135 wavevectors, and a listed mode's share of the heat is that of all its equivalent wavevectors together. The modes nearest Γ also stand for the longer waves that the mesh misses, so their shares, and those of the lowest frequencies, depend on the mesh.", "Tunnelling between branches is in the conductivity, and is left out of the shares of the heat and of the medians.", "The grains' walls are taken to scatter every phonon. The values by axis within one grain have the bulk crystal's tunnelling.", "An element's sites are numbered in the order in which the structure lists them.", "Wavevectors q are in the reciprocal axes of the conventional cell.", "The remaining notes are on the crystal's structure and ground state.", "The gap in r²SCAN is typically 20 to 30% too narrow, by our tests."], "structure": {"cell": {"a": 12.164, "c": 9.089}, "sites": [["Sr", "18f", 0.042, 0.4725, 0.3045], ["Y", "3a", 0, 0, 0], ["Al", "3b", 0, 0, 0.5], ["B", "18f", 0.0573, 0.1901, 0.244], ["O", "18f", 0.0088, 0.2633, 0.195], ["O", "18f", 0.0312, 0.8701, 0.151], ["O", "18f", 0.0413, 0.1494, 0.3884]], "relaxed_in": "r²SCAN", "starting_structure": "a calculated one from the Materials Cloud three-dimensional crystals database, as copied in the data set Massive Atomic Diversity"}, "values": {"conductivity_W_per_m_K": 2.4, "conductivity_by_axis_W_per_m_K": {"a": 2.4, "b": 2.4, "c": 2.6}, "isotopically_pure_conductivity_W_per_m_K": 2.4, "conductivity_in_100_nm_grains_W_per_m_K": 1.9, "conductivity_by_axis_within_one_100_nm_grain_W_per_m_K": {"a": 1.9, "b": 1.9, "c": 2.0}, "frequency_below_which_heat_is_carried_in_100_nm_grains_cm-1": {"50%": 59, "90%": 164}, "percent_of_heat_by_the_lowest_three_branches_in_100_nm_grains": 76, "lattice_thermal_diffusivity_mm2_per_s": 1.1, "isochoric_heat_capacity_MJ_per_m3_K": 2.29, "heat_carriers": {"median_free_path_nm": 25, "median_speed_km_per_s": 3.1, "median_lifetime_ps": 7.1, "percent_of_heat_capacity_that_carries_half_the_heat": 0.48}, "frequency_below_which_heat_is_carried_cm-1": {"50%": 57, "90%": 145}, "percent_of_heat_by_frequency_cm-1": {"0 to 50": 40, "50 to 75": 40, "75 to 100": 4, "100 to 125": 3, "125 to 150": 3, "150 to 175": 3, "175 to 200": 1, "200 to 225": 1, "over 225": 5}, "percent_of_heat_by_branch": {"1": 29, "2": 32, "3": 21, "4": 1, "5": 0, "6": 0, "7 to 96": 16}, "modes_that_carry_the_most_heat": [{"branch": 3, "at": "q = (1/3, 0, 0)", "equivalent_wavevectors": 6, "frequency_cm-1": 60, "speed_km_per_s": 5.1, "lifetime_ps": 7.3, "percent_of_heat": 8.8}, {"branch": 2, "at": "q = (0, 1/3, 1/5)", "equivalent_wavevectors": 6, "frequency_cm-1": 45, "speed_km_per_s": 3.2, "lifetime_ps": 19, "percent_of_heat": 7.2}, {"branch": 1, "at": "q = (1/3, 0, 0)", "equivalent_wavevectors": 6, "frequency_cm-1": 32, "speed_km_per_s": 3.0, "lifetime_ps": 15, "percent_of_heat": 6.5}, {"branch": 2, "at": "q = (1/3, 0, 0)", "equivalent_wavevectors": 6, "frequency_cm-1": 38, "speed_km_per_s": 3.4, "lifetime_ps": 11, "percent_of_heat": 6.2}, {"branch": 1, "at": "q = (0, 1/3, 1/5)", "equivalent_wavevectors": 6, "frequency_cm-1": 42, "speed_km_per_s": 3.2, "lifetime_ps": 16, "percent_of_heat": 6.1}, {"branch": 3, "at": "q = (0, 0, 1/5)", "equivalent_wavevectors": 2, "frequency_cm-1": 50, "speed_km_per_s": 6.3, "lifetime_ps": 13, "percent_of_heat": 5.6}, {"branch": 2, "at": "q = (1/3, 0, 1/5)", "equivalent_wavevectors": 6, "frequency_cm-1": 45, "speed_km_per_s": 3.2, "lifetime_ps": 14, "percent_of_heat": 5.3}, {"branch": 1, "at": "q = (1/3, 0, 1/5)", "equivalent_wavevectors": 6, "frequency_cm-1": 43, "speed_km_per_s": 3.3, "lifetime_ps": 7.3, "percent_of_heat": 3.0}], "heat_capacity_weighted_anharmonic_linewidth_percent_of_frequency": 2.3, "cubic_forces_at_classical_thermal_displacements_percent_of_harmonic": 13, "four_phonon_percent_of_heat_carrying_phonons_scattering": 7, "tunnelling_percent_of_conductivity": 16}, "ground_state": {"method": "r²SCAN", "program": "dft", "energy_above_hull_meV_per_atom": 0, "magnetic_order": "none"}, "notes_on_the_results": {"notes": ["The conductivity would be 7% higher without four-phonon scattering, and unchanged in the relaxation-time approximation.", "Our own correction for the longest sound waves, which phono3py's mesh samples poorly, gives 19% of the conductivity.", "Tunnelling isn't calculated again for the mean values without four-phonon scattering, with one isotope of each element and in grains, but is held at 0.38 W/(m K).", "By the fitted force constants, the lowest optical mode at Γ is 96 cm⁻¹, moving the atoms mostly perpendicular to c, with 87% of its kinetic energy on Sr and 11% on O; and the lowest mode of the waves that double the cell, at q = (1/2, 0, 1/2), is 68 cm⁻¹, with 74% of its kinetic energy on Sr and 19% on O (10% on O3).", "A separate calculation of its harmonic spectrum, by frozen waves, found no imaginary mode at its own wavevectors."]}, "run_times": {"this_property": ["Drawing of randomly displaced supercells: 3 s on 4 vCPUs (Intel Xeon).", "r²SCAN single point, 50 runs: from 10 s (128 atoms, 2 k-points) to 56 s (160 atoms, 2×2×2 k-mesh) on 16 vCPUs (AMD EPYC), summing to 17 min.", "r²SCAN single point, 2 runs (96 atoms, 2 k-points): 24 to 26 s each on 4 vCPUs (AMD EPYC).", "r²SCAN DFPT permittivity and Born charges with their ground state (32 atoms, 3×3×3 k-mesh, further k-points of its own for the field's response): 17 s on 16 vCPUs (AMD EPYC).", "phono3py and FourPhonon, phonon Boltzmann transport with three-phonon scattering and randomly sampled four-phonon processes, after a fit of force constants to given forces (32 atoms, 135 three-phonon q-points): 5.0 min on 16 vCPUs (Intel Xeon).", "Together these used 5.9 vCPU-hours."]}}